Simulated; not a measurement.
{"material": "amorphous B₇₄H₁₉C₇ at 2.103 g/cm³", "family": "covalent amorphous films", "design": {"base": "B", "second": "H", "second_percent": 19, "third": "C", "third_percent": 7, "fourth": null, "fourth_percent": 0, "packing": 92}, "nominal_atomic_percent": {"B": 74.0, "C": 7.0, "H": 19.0}, "method": "One cell of this glass, which learned potentials quenched from the melt and DFT then relaxed. One cell's values scatter about the glass's. Springs hindered gas molecules from forming while it was hot, and where there is Si they also hinder any O from bonding to C or H. The density is an input. So fast a quench leaves far more dangling bonds than a real film has, and the composition may really crystallise or unmix. VASP then calculated the cells in r²SCAN+rVV10 at one k-point, without spin. A cell counts as relaxed if no force is over 0.15 eV/Å. A learned potential proposes how the ions follow a strain or a field, and directions in which it slides are pinned. That can leave one cell's modulus a fifth too high. The moduli are Voigt's averages, an upper bound. Neighbours are counted within 0.4 Å of the sum of their covalent radii but not across four-membered rings, and their means are over the atoms other than hydrogen. The mean bond length averages each kind of bond's median, and leaves out bonds to hydrogen. The formation energy is from the elements' crystals and molecules, whose runs had their own cutoff and k-meshes, with no correction. The electrons' responses are plain r²SCAN's. The spectrum is of independent electrons on a finer mesh, with the empty bands raised by HSE06's shift. The index is at 633 nm, from ε∞ in a finite field, with that spectrum's dispersion. A defect's absorption can pull a cell's index below √ε∞.", "check_against_measurements": {"summary": "Against measurements on deposited films, at their measured densities, this method's mean error, and its root-mean-square error in a change, were: Young's modulus 15% high and 31% (9 cases, and 4 with no value); index 31% high and 76% (10 cases, and 7 with no value); dielectric constant κ 4% low and 23% (13 cases, and 1 with no value). Over amorphous materials of all sorts, they were 1% high and 2% for 50 bond lengths, and 1% high and 13% for 53 coordination numbers. The index did no better than predicting no change. No formation energy or thermal conductivity was compared.", "properties": {"Young's modulus": {"bar": "missed, with an error in a change of 31%, against a bar of 22% and 143% for predicting no change", "least_change_taken_as_resolved": "37%"}, "dielectric constant κ": {"bar": "missed, with an error in a change of 23%, against a bar of 15% and 40% for predicting no change", "least_change_taken_as_resolved": "27%"}, "mean bond length": {"bar": "missed, with an error in a change of 2.7% among films, against a bar of 2% and 22% for predicting no change", "least_change_taken_as_resolved": "4%"}, "mean coordination number": {"bar": "missed, with an error in a change of 13% (15% among films), against a bar of 10% and 69% for predicting no change", "least_change_taken_as_resolved": "17%"}}, "failed": {"refractive index": "an error in a change of 76%, against a bar of 3.5% and 18% for predicting no change"}}, "atoms_in_the_cell": {"B": 86, "C": 8, "H": 22}, "density_g_per_cm3": 2.103, "youngs_modulus_gpa": 298.328, "mean_coordination": 5.67, "mean_bond_length_angstrom": 1.771, "formation_energy_ev_per_atom": 0.1, "pressure_gpa": -3.155, "bulk_modulus_gpa": 146.21, "shear_modulus_gpa": 128.597, "electronic_dielectric_constant": 10.494, "hse06_gap_between_levels_at_gamma_ev": 0.758, "failures": [], "structure_from_the_learned_potential": {"cubic_cell_side_angstrom": 9.388, "positions_angstrom": {"B": [[2.012, 8.338, 0.969], [2.397, 6.634, 0.93], [9.236, 0.949, 7.118], [0.48, 1.793, 5.713], [8.263, 3.62, 3.962], [2.006, 6.633, 6.889], [5.355, 7.479, 2.416], [0.991, 5.957, 0.174], [6.997, 3.549, 2.582], [5.291, 2.651, 5.645], [6.473, 8.851, 0.071], [3.538, 7.522, 7.779], [0.643, 6.228, 7.888], [0.352, 1.13, 3.936], [7.008, 0.894, 3.954], [3.385, 2.514, 6.787], [3.019, 6.702, 3.981], [7.471, 7.746, 8.31], [1.904, 1.233, 4.795], [6.572, 6.254, 8.039], [8.252, 6.334, 7.357], [8.259, 8.597, 0.907], [8.26, 2.132, 3.143], [4.997, 8.335, 0.895], [6.644, 1.038, 8.641], [2.11, 8.371, 6.873], [1.768, 7.441, 2.481], [8.242, 8.862, 6.862], [2.602, 5.863, 2.513], [3.449, 9.315, 0.896], [0.61, 8.855, 0.163], [0.215, 7.492, 4.81], [0.138, 7.319, 2.989], [1.85, 1.301, 3.022], [6.991, 7.308, 3.001], [5.461, 4.1, 3.332], [5.411, 2.705, 2.337], [7.4, 0.819, 0.797], [0.645, 5.623, 2.645], [4.577, 5.755, 5.595], [0.405, 4.514, 4.069], [1.822, 2.816, 2.183], [6.878, 4.622, 4.137], [7.676, 8.724, 3.966], [0.56, 3.567, 5.68], [1.827, 7.549, 5.314], [1.965, 4.264, 4.878], [5.378, 1.112, 4.833], [0.704, 8.915, 7.732], [3.62, 9.245, 6.902], [4.466, 9.164, 2.466], [9.051, 6.06, 4.086], [0.362, 3.698, 2.457], [2.692, 5.756, 5.456], [4.537, 9.094, 5.362], [7.443, 1.007, 7.109], [8.338, 2.173, 4.862], [4.543, 7.528, 3.965], [2.602, 9.25, 2.438], [3.085, 8.434, 3.922], [8.341, 1.734, 8.683], [1.883, 4.308, 3.112], [5.369, 1.115, 3.082], [0.623, 0.964, 8.704], [6.83, 1.728, 5.685], [4.519, 2.664, 3.938], [0.334, 1.827, 2.191], [4.292, 6.162, 2.858], [9.203, 7.597, 8.604], [9.147, 0.871, 0.816], [8.279, 6.573, 5.622], [2.788, 2.727, 3.903], [5.423, 7.438, 5.486], [6.942, 7.389, 4.849], [5.384, 4.279, 5.026], [3.545, 5.766, 7.002], [7.041, 3.505, 5.524], [2.104, 2.704, 5.65], [4.309, 6.582, 1.131], [6.463, 8.986, 7.639], [2.996, 0.958, 9.012], [6.839, 1.645, 2.262], [5.15, 6.646, 7.048], [4.739, 3.67, 6.939], [2.689, 9.211, 5.405], [3.494, 7.72, 0.084]], "C": [[7.474, 6.054, 4.169], [3.656, 1.254, 7.702], [5.097, 8.366, 6.843], [8.283, 8.165, 5.428], [0.038, 5.153, 1.25], [8.239, 7.851, 2.302], [4.74, 3.147, 0.998], [3.471, 4.308, 7.713]], "H": [[5.482, 3.601, 0.347], [3.758, 4.321, 8.755], [7.565, 5.312, 7.798], [5.692, 3.875, 7.611], [0.156, 4.119, 0.832], [8.329, 2.928, 8.766], [2.435, 3.969, 7.651], [8.375, 5.406, 1.153], [4.822, 5.68, 0.586], [4.688, 1.326, 8.043], [1.694, 1.638, 8.924], [0.118, 4.164, 6.598], [4.884, 5.025, 2.704], [2.318, 2.891, 1.116], [3.958, 3.875, 1.162], [0.767, 5.092, 8.475], [6.404, 5.815, 9.134], [4.307, 2.307, 0.473], [5.905, 1.939, 8.727], [7.267, 4.14, 1.605], [7.455, 3.974, 6.515], [0.026, 0.008, 3.84]]}}, "structure_relaxed_by_dft": {"cubic_cell_side_angstrom": 9.388, "positions_angstrom": {"B": [[1.999, 8.274, 0.957], [2.41, 6.58, 0.907], [9.238, 0.979, 7.128], [0.433, 1.768, 5.692], [8.244, 3.71, 3.945], [1.987, 6.617, 6.892], [5.359, 7.423, 2.409], [1.008, 5.885, 0.161], [6.969, 3.604, 2.603], [5.215, 2.696, 5.595], [6.44, 8.895, 0.072], [3.496, 7.508, 7.783], [0.614, 6.205, 7.889], [0.312, 1.157, 3.954], [7.006, 0.917, 3.958], [3.354, 2.491, 6.761], [3.062, 6.631, 3.986], [7.477, 7.747, 8.295], [1.859, 1.169, 4.806], [6.541, 6.294, 8.025], [8.216, 6.302, 7.344], [8.271, 8.659, 0.894], [8.236, 2.271, 3.09], [4.993, 8.318, 0.901], [6.609, 1.055, 8.631], [2.122, 8.369, 6.891], [1.798, 7.352, 2.465], [8.349, 8.846, 6.928], [2.6, 5.803, 2.509], [3.401, 9.285, 0.89], [0.641, 8.859, 0.134], [0.261, 7.455, 4.851], [0.148, 7.34, 2.965], [1.8, 1.226, 3.001], [7.02, 7.216, 2.877], [5.417, 4.04, 3.375], [5.372, 2.673, 2.354], [7.402, 0.84, 0.789], [0.707, 5.646, 2.649], [4.57, 5.856, 5.535], [0.426, 4.543, 4.08], [1.82, 2.786, 2.225], [6.809, 4.704, 4.136], [8.173, 8.924, 3.956], [0.484, 3.555, 5.634], [1.861, 7.508, 5.357], [1.945, 4.243, 4.902], [5.406, 1.147, 4.85], [0.764, 8.98, 7.739], [3.603, 9.24, 6.941], [4.477, 9.123, 2.445], [9.04, 6.089, 4.075], [0.3, 3.649, 2.488], [2.644, 5.763, 5.468], [4.542, 9.18, 5.439], [7.467, 1.014, 7.12], [8.341, 2.333, 4.884], [4.591, 7.302, 3.991], [2.612, 9.195, 2.469], [3.248, 8.389, 3.918], [8.328, 1.756, 8.688], [1.862, 4.272, 3.111], [5.383, 1.072, 3.057], [0.655, 0.995, 8.723], [6.893, 1.733, 5.658], [4.478, 2.535, 3.89], [0.303, 1.796, 2.216], [4.305, 6.043, 2.843], [9.137, 7.674, 8.533], [9.148, 0.887, 0.8], [8.363, 6.528, 5.617], [2.754, 2.652, 3.892], [5.441, 7.521, 5.505], [6.99, 7.368, 5.05], [5.426, 4.351, 5.112], [3.567, 5.814, 6.996], [7.089, 3.601, 5.505], [2.097, 2.673, 5.612], [4.312, 6.51, 1.119], [6.438, 9.007, 7.674], [2.925, 0.963, 9.024], [6.863, 1.613, 2.268], [5.119, 6.692, 7.074], [4.718, 3.607, 6.93], [2.699, 9.176, 5.377], [3.516, 7.687, 0.082]], "C": [[7.438, 6.152, 4.139], [3.608, 1.272, 7.725], [5.109, 8.421, 6.839], [8.337, 8.184, 5.456], [0.034, 5.145, 1.27], [8.262, 7.931, 2.336], [4.718, 3.092, 0.991], [3.499, 4.327, 7.678]], "H": [[5.47, 3.533, 0.335], [3.752, 4.322, 8.731], [7.456, 5.311, 7.777], [5.688, 3.666, 7.609], [0.093, 4.093, 0.864], [8.321, 2.958, 8.755], [2.447, 4.02, 7.583], [8.371, 5.416, 1.185], [4.791, 5.606, 0.541], [4.65, 1.318, 8.055], [1.68, 1.723, 8.963], [0.101, 4.134, 6.59], [4.779, 4.865, 2.635], [2.302, 2.855, 1.146], [3.933, 3.829, 1.133], [0.705, 5.06, 8.442], [6.433, 5.936, 9.173], [4.276, 2.243, 0.48], [5.833, 1.922, 8.69], [7.182, 4.194, 1.604], [7.474, 4.013, 6.532], [0.009, 9.354, 3.716]]}}, "run_times": ["melt and quenches on learned NEPs in LAMMPS, and an anneal on PET-MAD-S 1.6, 6 runs (114 to 116 atoms): 5,991 to 7,577 s each on 4 vCPUs (AMD EPYC).", "r²SCAN+rVV10 relaxation in VASP, 6 runs (114 to 116 atoms): 409 to 825 s each on 16 vCPUs (AMD EPYC, Intel Xeon).", "r²SCAN response to a field in VASP, 3 runs (116 atoms): 445 to 859 s each on 16 vCPUs (AMD EPYC, Intel Xeon).", "r²SCAN+rVV10 force constants in VASP, with no result: 448 s on 16 vCPUs (AMD EPYC).", "r²SCAN+rVV10 elastic constants in VASP, with no result: 442 s on 16 vCPUs (AMD EPYC).", "HSE06 levels in VASP, 4 runs (114 to 116 atoms): 45 to 62 s each on 16 vCPUs (AMD EPYC, Intel Xeon).", "r²SCAN optical spectrum in VASP, 4 runs (114 to 116 atoms): 159 to 215 s each on 16 vCPUs (AMD EPYC, Intel Xeon).", "r²SCAN+rVV10 force constants in VASP, 2 runs (116 atoms): 439 to 626 s each on 16 vCPUs (AMD EPYC, Intel Xeon).", "r²SCAN+rVV10 elastic constants in VASP, 5 runs (114 to 116 atoms): 762 to 1,670 s each on 16 vCPUs (AMD EPYC, Intel Xeon).", "r²SCAN response to a field in VASP, with no result: 1,962 s on 16 vCPUs (AMD EPYC)."]}